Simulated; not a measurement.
{"formula": "FePS3", "space_group": "C2/m", "property": "the optical frequencies, with the atoms that move in each", "method": {"name": "lattice dynamics at Γ, starting from the crystal as relaxed in r²SCANh", "program": "Our DFT code for the ground state", "in_general": "The harmonic frequencies at the zone centre of the primitive cell are calculated in the ground state's own method and magnetic order, for a metal or an insulator. They leave out the longitudinal shift, anharmonicity and the rest of the zone, so they can't show that a crystal is stable. Against 15 or more crystals' measurements, r²SCAN's and HSE06's highest frequency was typically 2 or 3% off, more if soft. Our DFT code gives the force constants, or VASP the forces on displaced atoms, from which our own scripts take them. The scripts impose the crystal's symmetry and the acoustic sum rule, and find the modes."}, "structure": {"cell": {"a": 5.95, "b": 10.33, "c": 7.002, "beta": 106.73}, "sites": [["Fe", "4g", 0, 0.1703, 0], ["P", "4i", 0.4473, 0, 0.8375], ["S", "4i", 0.2454, 0, 0.2337], ["S", "8j", 0.2432, 0.3351, 0.238]], "relaxed_in": "r²SCANh", "starting_structure": "a measured one from the Crystallography Open Database"}, "values": {"lowest_optical_vibration_at_Γ_in_cm⁻¹": null, "highest_vibration_at_Γ_without_the_longitudinal_shift_in_cm⁻¹": null}, "notes_on_the_results": {"notes": ["Optical vibrations: no result. Its electrons found their state only from a start with a U, so the response's own runs could settle in another."]}}